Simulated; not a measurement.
{"subject": "A step of wet etching: the In–P bond of In(OH)₂(H₂O)–PH₂, attacked in water by HF, with 4 further water molecules", "context": "The cluster is a free molecule that stands for one site of InP, with no lattice to hold it. A metal starts with at most four neighbours here, fewer than it has in many solids, and so may react far more easily than its film. Its levels include its uptake of water, which is taken to be fast, so they aren't like for like with a nonmetal's. It can take up only the case's own few waters, which it shares with any second metal, so it may still have too few. The etchant is met in dilute HF. Clusters and etchants are crossed systematically, so this needn't be a workable etch, and one step's rate isn't a film's etch rate.", "cluster_smiles": "[OH][In:1]([OH])(<-[OH2])[PH2:2]", "etchant_smiles": "[FH:3]", "numbered_atoms": "1 is the centre, 2 leaves it, and 3 or an atom like it attacks. Protons on N, O, S and halogens are free to move, so the names are of the starting forms.", "total_charge": 0, "method": {"search": "A learned potential (OrbMol-v2), with a correction for the solvent that we fitted to DFT, searched at random for the complexes, intermediates and saddles, with protons passing directly or by way of the other molecules. It kept only paths on which the named etchant breaks the named bond, though a water may bind the centre too, and which leave the cluster's other bonds whole. So an attack by another of the molecules, on another bond or on a capping group may be faster. Most of that search ran on a quicker network that we taught to copy the potential, which then refined the lowest. A second search tried more of the waters on each metal, and other ways of sharing them and their protons, at the minima and saddles of the likelier paths, and a third did so again at those that then seemed to decide the barrier. DFT converged those that seemed clearly lower, and ωB97M-V chose among them. B3LYP-D4 binds each of a metal's ligands about 10 kJ/mol more weakly than ωB97M-V. That, and its liking for H₃O⁺, were then allowed for in choosing those forms, the paths and the side wells. All structures are closed shells, so no path by way of radicals, or of the solid's own electrons and holes, was searched.", "structures_and_vibrations": "B3LYP-D4 in PySCF, in a C-PCM continuum of water with SMD's radii (but at least 2 Å for metals), then converged the lowest candidates, followed each saddle downhill to both its ends by relaxations in short steps, and gave the vibrations, by differences of its forces. Its basis is def2-SVP on H to F, and def2-TZVP on heavier atoms without the main groups' f functions, with diffuse functions on N, chalcogens and halogens. Every structure, vibration and energy here is from DFT or beyond. ", "energies": "Final energies are single points by PySCF, in the def2-TZVPD basis with density fitting, in SMD's continuum of water at 25 °C, with SMD18's radii for Br and I and at least 2 Å for each metal. Elements past Kr have def2's scalar-relativistic core potentials, and there is no other relativity, no spin–orbit coupling and no counterpoise correction. The second continuum is C-PCM, with 1.2 times the van der Waals radii (1.32 Å for H, and at least 2.4 Å for metals) and no surface tensions. The values in a vacuum are on the same structures. There most ions with two or more negative charges don't bind their last electrons, which only the basis holds in. CCSD(T) is a composite estimate of its basis limit in a vacuum, with ωB97M-V's solvation energy added: Hartree–Fock in quadruple zeta, MP2's correlation extrapolated from triple and quadruple zeta (both by PySCF), and Psi4's DLPNO-CCSD(T) less its local MP2 in triple zeta, with its normal cut-offs, but for a tight one on pairs and looser ones on triples. The bases are jun-cc-pV(n+d)Z for H, B to F and Al to Cl, cc-pwCVnZ for the d block, and aug-cc-pwCVnZ less its highest diffuse shell for the heavier p block, with core potentials from Cu on. The d block's outer cores and the heavier p block's d shells are correlated, and other cores are frozen. On 14 small reactions of ours, the local approximation was 0.014 eV (0.6% of their mean size) from canonical CCSD(T) on average, and at most 0.04 eV (3%), and bound every complex a little too weakly.", "charges_and_bond_orders": "Charges, Wiberg's bond orders (both in intrinsic atomic orbitals) and frontier levels are ωB97M-V's in SMD. Atoms are numbered by their lines in that point's own structure, and angles are in degrees.", "free_energies": "A free energy adds to each method's energy the zero-point and thermal terms of a rigid rotor and harmonic oscillator, with Grimme's free-rotor entropy for soft modes, at 1 mol/L. Each state is the lowest arrangement that was found for it, with no symmetry number or entropy of conformers, so values are for one bond. Changes of conformer and of hydrogen bonds, the moves of protons away from an intermediate's centre or within the reactants' and products' complexes, and a metal's uptake of water are all taken to be fast.", "barriers_and_rates": "The barrier is the largest rise in free energy along the path, from the separate reactants, their complex, or any intermediate that is reached before that rise's top. B3LYP-D4, with estimated thermal terms, judges which minima off the path are so reached. But where such a minimum seemed deep enough to raise the barrier, and its way in lay within about 30 kJ/mol of that top, ωB97M-V at 25 °C settles it for all methods. Every method's barrier is along the path that is lowest by ωB97M-V, which needn't be its own lowest. Rates are Eyring's, with no tunnelling or recrossing. The continuum is that of pure water at 25 °C at every temperature, which is a rough stand-in for a hot or concentrated bath, and its own entropy is counted in the energy. Bringing molecules together costs a gas's entropy here, so a barrier from the separate reactants probably grows too fast with temperature, by roughly 15 kJ/mol in 100 K, and these rates give no reliable activation energy."}, "known_errors": "These calculations missed their check against measurements, in every method. On 31 measured rates of molecules in water, ωB97M-V's barriers are 13 kJ/mol (17%) off on average, which is over a hundredfold in rate. It orders 49 of 53 clearly different pairs of molecules' rates rightly, but its differences are about as far off as the measured ones are large. Against 19 etch rates of Si, Ge and their compounds, each taken as one site's barrier, it's 27 kJ/mol (30%) off, and orders only 16 of 21 clear pairs rightly, so it doesn't predict selectivities. Its 22 activation energies are 30 kJ/mol (51%) too low on average. No molecule tested an oxidation, fluoride's attack on Si, or any bond of Si or Ge but Si–O, and nothing tested HfO₂, ZrO₂, a low-k film or any III–V compound but AlN. For metals, ωB97M-V's barriers are 15 kJ/mol (29%) too low on average for eight exchanges on dissolved Al and Ga. Against nine etch rates of metals' oxides they are 44 (54%) too low, and order only 8 of 14 clear pairs rightly. In our own tests, three new searches in place of the one, with an earlier and less thorough way of following them up, moved 102 barriers by 4 kJ/mol (6%) on average, 13 of them by over 10, and by at most 26. Converging and vibrating the structures again in a triple-zeta basis on every atom moved 21 smaller cases' barriers by 1.2 kJ/mol (1.4%) on average, and by at most 4. The forces leave out the grid's response. Adding it, on a finer grid, moved 34 structures' free energies by 0.3 kJ/mol on average (0.4% of a typical barrier), and by at most 3.", "separate_reactants": {"about": "The zero of every level is the cluster alone at 1 mol/L, and the etchant together with its waters at 1 mol/L, each in the continuum. Its metal has taken up no more water there, so the other levels include any that it then binds.", "cluster": {"centre": "In2", "centre's_charge": 1.38, "centre's_neighbours": [{"atoms": "In2–P5", "group": "PH₂, which leaves", "length_ang": 2.504, "bond_order": 0.9, "charge": -0.27}, {"atoms": "In2–O1", "group": "OH", "length_ang": 2.073, "bond_order": 0.56, "charge": -1.01, "hydrogen_bonds_accepted": 0, "angle_from_the_leaving_atom": 126}, {"atoms": "In2–O3", "group": "OH", "length_ang": 2.071, "bond_order": 0.56, "charge": -1.01, "hydrogen_bonds_accepted": 0, "angle_from_the_leaving_atom": 129}, {"atoms": "In2–O4", "group": "OH₂", "length_ang": 2.327, "bond_order": 0.24, "charge": -0.73, "hydrogen_bonds_accepted": 0, "angle_from_the_leaving_atom": 102}], "highest_filled_eV": -9.118, "lowest_empty_eV": 0.24}, "etchant_with_its_waters": {"molecules": "HF + 4 H₂O", "highest_filled_eV": -11.544, "imaginary_modes_counted_as_real_per_cm": ["13i"]}}, "mechanism": "binding first: the metal takes a new group, beside its waters or in place of one, and the bond breaks afterwards", "lowest_path_found": [{"point": "the reactants' complex", "molecules": "InH₉PO₄⁺ + F⁻ + 3 H₂O", "free_energy_at_25_C_kJ_per_mol": {"ωB97M-V": -25.5, "PBE0-D3(BJ)": -23.4, "r²SCAN-D4": -35.7, "LC-ωPBE-D3(BJ)": -19.6, "ωB97M-V in C-PCM": -31.1}, "energy_without_thermal_terms_by_ωB97M-V_kJ_per_mol": -112.6, "centre": "In2", "centre's_charge": 1.35, "centre's_neighbours": [{"atoms": "In2–P5", "group": "PH₂, which leaves", "length_ang": 2.5, "bond_order": 0.95, "charge": -0.23}, {"atoms": "In2–O1", "group": "OH₂", "length_ang": 2.211, "bond_order": 0.34, "charge": -0.76, "hydrogen_bonds_accepted": 0, "angle_from_the_leaving_atom": 124}, {"atoms": "In2–O3", "group": "OH", "length_ang": 2.095, "bond_order": 0.49, "charge": -0.9, "hydrogen_bonds_accepted": 2, "angle_from_the_leaving_atom": 139}, {"atoms": "In2–O4", "group": "OH₂", "length_ang": 2.356, "bond_order": 0.25, "charge": -0.76, "hydrogen_bonds_accepted": 0, "angle_from_the_leaving_atom": 97}, {"atoms": "In2–O9", "group": "OH₂", "length_ang": 2.374, "bond_order": 0.24, "charge": -0.75, "hydrogen_bonds_accepted": 0, "angle_from_the_leaving_atom": 96}]}, {"point": "saddle 1", "what": "Between the two ends of its descents, H17 moves from F6 to P5.", "unstable_mode_per_cm": "827i", "that_mode_mostly_changes": ["F6–H17", "P5–H17"], "free_energy_at_25_C_kJ_per_mol": {"ωB97M-V": 44.4, "PBE0-D3(BJ)": 38.1, "r²SCAN-D4": 25.8, "LC-ωPBE-D3(BJ)": 31.4, "ωB97M-V in C-PCM": 41.7}, "energy_without_thermal_terms_by_ωB97M-V_kJ_per_mol": -21.1, "centre": "In2", "centre's_charge": 1.42, "centre's_neighbours": [{"atoms": "In2–P5", "group": "PH₃, which leaves", "length_ang": 2.538, "bond_order": 0.7, "charge": -0.04}, {"atoms": "In2–O3", "group": "OH", "length_ang": 2.062, "bond_order": 0.59, "charge": -0.99, "hydrogen_bonds_accepted": 0, "angle_from_the_leaving_atom": 129}, {"atoms": "In2–O4", "group": "OH₂", "length_ang": 2.342, "bond_order": 0.24, "charge": -0.75, "hydrogen_bonds_accepted": 0, "angle_from_the_leaving_atom": 91}, {"atoms": "In2–O7", "group": "OH", "length_ang": 2.091, "bond_order": 0.51, "charge": -0.96, "hydrogen_bonds_accepted": 1, "angle_from_the_leaving_atom": 114}, {"atoms": "In2–O8", "group": "OH₂", "length_ang": 2.328, "bond_order": 0.26, "charge": -0.75, "hydrogen_bonds_accepted": 0, "angle_from_the_leaving_atom": 92}], "other_changing_bonds": [{"atoms": "P5–H17", "length_ang": 1.618, "bond_order": 0.62}, {"atoms": "F6–H17", "length_ang": 1.249, "bond_order": 0.3}]}, {"point": "intermediate 1", "what": "an intermediate with the bond whole, and no new group other than water on the metal", "molecules": "InH₁₁PO₅⁺ + F⁻ + 2 H₂O", "free_energy_at_25_C_kJ_per_mol": {"ωB97M-V": 4.2, "PBE0-D3(BJ)": 15.0, "r²SCAN-D4": -6.8, "LC-ωPBE-D3(BJ)": -2.3, "ωB97M-V in C-PCM": -4.4}, "energy_without_thermal_terms_by_ωB97M-V_kJ_per_mol": -66.9, "centre": "In2", "centre's_charge": 1.48, "centre's_neighbours": [{"atoms": "In2–P5", "group": "PH₃, which leaves", "length_ang": 2.727, "bond_order": 0.45, "charge": 0.2}, {"atoms": "In2–O1", "group": "OH₂", "length_ang": 2.276, "bond_order": 0.29, "charge": -0.77, "hydrogen_bonds_accepted": 0, "angle_from_the_leaving_atom": 87}, {"atoms": "In2–O3", "group": "OH", "length_ang": 2.093, "bond_order": 0.54, "charge": -1.02, "hydrogen_bonds_accepted": 0, "angle_from_the_leaving_atom": 97}, {"atoms": "In2–O4", "group": "OH₂", "length_ang": 2.286, "bond_order": 0.27, "charge": -0.74, "hydrogen_bonds_accepted": 0, "angle_from_the_leaving_atom": 86}, {"atoms": "In2–O7", "group": "OH", "length_ang": 2.12, "bond_order": 0.47, "charge": -0.96, "hydrogen_bonds_accepted": 1, "angle_from_the_leaving_atom": 94}, {"atoms": "In2–O8", "group": "OH₂", "length_ang": 2.282, "bond_order": 0.28, "charge": -0.75, "hydrogen_bonds_accepted": 0, "angle_from_the_leaving_atom": 168}]}, {"point": "saddle 2", "what": "Between the two ends of its descents, In2–F6 forms.", "unstable_mode_per_cm": "50i", "that_mode_mostly_changes": ["In2–F6"], "free_energy_at_25_C_kJ_per_mol": {"ωB97M-V": 34.7, "PBE0-D3(BJ)": 40.3, "r²SCAN-D4": 24.6, "LC-ωPBE-D3(BJ)": 23.8, "ωB97M-V in C-PCM": 36.1}, "energy_without_thermal_terms_by_ωB97M-V_kJ_per_mol": -41.5, "centre": "In2", "centre's_charge": 1.46, "centre's_neighbours": [{"atoms": "In2–P5", "group": "PH₃, which leaves", "length_ang": 2.618, "bond_order": 0.56, "charge": 0.24}, {"atoms": "In2–O1", "group": "OH", "length_ang": 2.05, "bond_order": 0.62, "charge": -0.98, "hydrogen_bonds_accepted": 0, "angle_from_the_leaving_atom": 116}, {"atoms": "In2–O3", "group": "OH", "length_ang": 2.068, "bond_order": 0.55, "charge": -0.96, "hydrogen_bonds_accepted": 1, "angle_from_the_leaving_atom": 122}, {"atoms": "In2–O4", "group": "OH₂", "length_ang": 2.308, "bond_order": 0.26, "charge": -0.75, "hydrogen_bonds_accepted": 0, "angle_from_the_leaving_atom": 87}, {"atoms": "In2–F6", "group": "F", "length_ang": 3.329, "bond_order": 0.03, "charge": -0.71, "hydrogen_bonds_accepted": 3, "angle_from_the_leaving_atom": 68}, {"atoms": "In2–O7", "group": "OH₂", "length_ang": 2.324, "bond_order": 0.27, "charge": -0.76, "hydrogen_bonds_accepted": 0, "angle_from_the_leaving_atom": 88}]}, {"point": "intermediate 2", "what": "an intermediate with the bond whole, and a new group other than water on the metal", "molecules": "InH₉PO₄F + 3 H₂O", "free_energy_at_25_C_kJ_per_mol": {"ωB97M-V": -7.2, "PBE0-D3(BJ)": 5.7, "r²SCAN-D4": -16.8, "LC-ωPBE-D3(BJ)": -11.9, "ωB97M-V in C-PCM": -21.4}, "energy_without_thermal_terms_by_ωB97M-V_kJ_per_mol": -76.8, "centre": "In2", "centre's_charge": 1.48, "centre's_neighbours": [{"atoms": "In2–P5", "group": "PH₃, which leaves", "length_ang": 2.771, "bond_order": 0.42, "charge": 0.19}, {"atoms": "In2–O1", "group": "OH₂", "length_ang": 2.306, "bond_order": 0.27, "charge": -0.76, "hydrogen_bonds_accepted": 0, "angle_from_the_leaving_atom": 87}, {"atoms": "In2–O3", "group": "OH", "length_ang": 2.106, "bond_order": 0.49, "charge": -0.95, "hydrogen_bonds_accepted": 1, "angle_from_the_leaving_atom": 90}, {"atoms": "In2–O4", "group": "OH₂", "length_ang": 2.312, "bond_order": 0.26, "charge": -0.74, "hydrogen_bonds_accepted": 0, "angle_from_the_leaving_atom": 91}, {"atoms": "In2–F6", "group": "F", "length_ang": 2.122, "bond_order": 0.37, "charge": -0.69, "hydrogen_bonds_accepted": 1, "angle_from_the_leaving_atom": 178}, {"atoms": "In2–O7", "group": "OH", "length_ang": 2.109, "bond_order": 0.49, "charge": -0.95, "hydrogen_bonds_accepted": 1, "angle_from_the_leaving_atom": 84}]}, {"point": "saddle 3", "what": "Between the two ends of its descents, In2–P5 breaks.", "unstable_mode_per_cm": "64i", "that_mode_mostly_changes": ["In2–P5"], "free_energy_at_25_C_kJ_per_mol": {"ωB97M-V": -2.5, "PBE0-D3(BJ)": 15.1, "r²SCAN-D4": -4.1, "LC-ωPBE-D3(BJ)": -0.4, "ωB97M-V in C-PCM": -13.2}, "energy_without_thermal_terms_by_ωB97M-V_kJ_per_mol": -69.1, "centre": "In2", "centre's_charge": 1.59, "centre's_neighbours": [{"atoms": "In2–P5", "group": "PH₃, which leaves", "length_ang": 3.693, "bond_order": 0.11, "charge": 0.07}, {"atoms": "In2–O1", "group": "OH₂", "length_ang": 2.277, "bond_order": 0.29, "charge": -0.75, "hydrogen_bonds_accepted": 0, "angle_from_the_leaving_atom": 77}, {"atoms": "In2–O3", "group": "OH", "length_ang": 2.064, "bond_order": 0.55, "charge": -0.94, "hydrogen_bonds_accepted": 1, "angle_from_the_leaving_atom": 73}, {"atoms": "In2–O4", "group": "OH₂", "length_ang": 2.308, "bond_order": 0.27, "charge": -0.74, "hydrogen_bonds_accepted": 0, "angle_from_the_leaving_atom": 104}, {"atoms": "In2–F6", "group": "F", "length_ang": 2.075, "bond_order": 0.41, "charge": -0.68, "hydrogen_bonds_accepted": 1, "angle_from_the_leaving_atom": 167}, {"atoms": "In2–O7", "group": "OH", "length_ang": 2.063, "bond_order": 0.55, "charge": -0.94, "hydrogen_bonds_accepted": 1, "angle_from_the_leaving_atom": 71}]}, {"point": "the products' complex", "molecules": "InH₈O₅F + H₃P + 2 H₂O", "free_energy_at_25_C_kJ_per_mol": {"ωB97M-V": -9.6, "PBE0-D3(BJ)": 12.4, "r²SCAN-D4": -12.8, "LC-ωPBE-D3(BJ)": -7.0, "ωB97M-V in C-PCM": -22.2}, "energy_without_thermal_terms_by_ωB97M-V_kJ_per_mol": -72.1, "centre": "In2", "centre's_charge": 1.59, "centre's_neighbours": [{"atoms": "In2–P5", "group": "PH₃, which leaves", "length_ang": 4.538, "bond_order": 0, "charge": 0.07}, {"atoms": "In2–O1", "group": "OH₂", "length_ang": 2.303, "bond_order": 0.25, "charge": -0.72, "hydrogen_bonds_accepted": 0}, {"atoms": "In2–O3", "group": "OH₂", "length_ang": 2.314, "bond_order": 0.26, "charge": -0.74, "hydrogen_bonds_accepted": 0}, {"atoms": "In2–O4", "group": "OH₂", "length_ang": 2.326, "bond_order": 0.24, "charge": -0.75, "hydrogen_bonds_accepted": 0}, {"atoms": "In2–F6", "group": "F", "length_ang": 2.087, "bond_order": 0.42, "charge": -0.74, "hydrogen_bonds_accepted": 0}, {"atoms": "In2–O7", "group": "OH", "length_ang": 2.098, "bond_order": 0.49, "charge": -0.95, "hydrogen_bonds_accepted": 1}, {"atoms": "In2–O8", "group": "OH", "length_ang": 2.099, "bond_order": 0.5, "charge": -0.95, "hydrogen_bonds_accepted": 1}]}], "barrier": {"at_25_C_kJ_per_mol": {"ωB97M-V": 83.2, "PBE0-D3(BJ)": 75.5, "r²SCAN-D4": 71.1, "LC-ωPBE-D3(BJ)": 65.6, "ωB97M-V in C-PCM": 94.8}, "range_over_the_methods_kJ_per_mol": 29.2, "that_range_as_percent_of_ωB97M-V's_barrier": 35, "by_ωB97M-V_it_runs": "from intermediate 3, a side well that is reached more easily than that top, to saddle 1", "its_parts_by_ωB97M-V_kJ_per_mol": {"energy_in_a_vacuum": 131.8, "the_continuum": -36.9, "zero_point_energy": -14.0, "thermal_enthalpy": -2.1, "minus_T_times_entropy": 4.4}, "the_same_rise_by_the_structures'_B3LYP-D4_kJ_per_mol": 78.0}, "rates": [{"celsius": 25, "barrier_by_ωB97M-V_kJ_per_mol": 83.2, "log10_of_the_rate_per_second_with_1_mol_per_L_of_etchant": {"ωB97M-V": -1.8, "PBE0-D3(BJ)": -0.4, "r²SCAN-D4": 0.3, "LC-ωPBE-D3(BJ)": 1.3, "ωB97M-V in C-PCM": -3.8}}, {"celsius": 80, "barrier_by_ωB97M-V_kJ_per_mol": 83.7, "log10_of_the_rate_per_second_with_1_mol_per_L_of_etchant": {"ωB97M-V": 0.5, "PBE0-D3(BJ)": 1.6, "r²SCAN-D4": 2.3, "LC-ωPBE-D3(BJ)": 3.1, "ωB97M-V in C-PCM": -1.2}}], "another_path": {"mechanism": "binding first: the metal takes a new group, beside its waters or in place of one, and the bond breaks afterwards", "points": ["the reactants' complex", {"point": "saddle 4", "what": "Between the two ends of its descents, In2–F6 forms.", "unstable_mode_per_cm": "91i", "that_mode_mostly_changes": ["In2–F6"], "free_energy_at_25_C_kJ_per_mol": {"ωB97M-V": -14.1, "PBE0-D3(BJ)": -4.5, "r²SCAN-D4": -21.3, "LC-ωPBE-D3(BJ)": -6.0, "ωB97M-V in C-PCM": -21.5}, "energy_without_thermal_terms_by_ωB97M-V_kJ_per_mol": -93.5, "centre": "In2", "centre's_charge": 1.34, "centre's_neighbours": [{"atoms": "In2–P5", "group": "PH₂, which leaves", "length_ang": 2.509, "bond_order": 0.91, "charge": -0.27}, {"atoms": "In2–O1", "group": "OH₂", "length_ang": 2.309, "bond_order": 0.26, "charge": -0.73, "hydrogen_bonds_accepted": 0, "angle_from_the_leaving_atom": 143}, {"atoms": "In2–O3", "group": "OH", "length_ang": 2.102, "bond_order": 0.51, "charge": -0.95, "hydrogen_bonds_accepted": 1, "angle_from_the_leaving_atom": 127}, {"atoms": "In2–O4", "group": "OH₂", "length_ang": 2.318, "bond_order": 0.27, "charge": -0.76, "hydrogen_bonds_accepted": 0, "angle_from_the_leaving_atom": 101}, {"atoms": "In2–F6", "group": "F", "length_ang": 2.641, "bond_order": 0.13, "charge": -0.68, "hydrogen_bonds_accepted": 3, "angle_from_the_leaving_atom": 83}, {"atoms": "In2–O10", "group": "OH₂", "length_ang": 2.352, "bond_order": 0.24, "charge": -0.75, "hydrogen_bonds_accepted": 0, "angle_from_the_leaving_atom": 95}]}, {"point": "intermediate 3", "what": "an intermediate with the bond whole, and a new group other than water on the metal", "molecules": "InH₇PO₃F + 4 H₂O", "free_energy_at_25_C_kJ_per_mol": {"ωB97M-V": -38.8, "PBE0-D3(BJ)": -35.2, "r²SCAN-D4": -45.3, "LC-ωPBE-D3(BJ)": -34.2, "ωB97M-V in C-PCM": -53.1}, "energy_without_thermal_terms_by_ωB97M-V_kJ_per_mol": -116.0, "centre": "In2", "centre's_charge": 1.36, "centre's_neighbours": [{"atoms": "In2–P5", "group": "PH₂, which leaves", "length_ang": 2.505, "bond_order": 0.92, "charge": -0.26}, {"atoms": "In2–O1", "group": "OH", "length_ang": 2.086, "bond_order": 0.52, "charge": -0.94, "hydrogen_bonds_accepted": 1, "angle_from_the_leaving_atom": 136}, {"atoms": "In2–O3", "group": "OH₂", "length_ang": 2.364, "bond_order": 0.24, "charge": -0.75, "hydrogen_bonds_accepted": 0, "angle_from_the_leaving_atom": 96}, {"atoms": "In2–O4", "group": "OH₂", "length_ang": 2.335, "bond_order": 0.25, "charge": -0.75, "hydrogen_bonds_accepted": 0, "angle_from_the_leaving_atom": 97}, {"atoms": "In2–F6", "group": "F", "length_ang": 2.097, "bond_order": 0.38, "charge": -0.68, "hydrogen_bonds_accepted": 1, "angle_from_the_leaving_atom": 119}]}, {"point": "saddle 5", "what": "Between the two ends of its descents, H22 moves from O9 to P5.", "unstable_mode_per_cm": "1185i", "that_mode_mostly_changes": ["O9–H22", "P5–H22"], "free_energy_at_25_C_kJ_per_mol": {"ωB97M-V": 57.1, "PBE0-D3(BJ)": 47.6, "r²SCAN-D4": 33.1, "LC-ωPBE-D3(BJ)": 44.3, "ωB97M-V in C-PCM": 47.9}, "energy_without_thermal_terms_by_ωB97M-V_kJ_per_mol": -9.8, "centre": "In2", "centre's_charge": 1.43, "centre's_neighbours": [{"atoms": "In2–P5", "group": "PH₃, which leaves", "length_ang": 2.541, "bond_order": 0.69, "charge": -0.07}, {"atoms": "In2–O1", "group": "OH", "length_ang": 2.069, "bond_order": 0.58, "charge": -1.0, "hydrogen_bonds_accepted": 0, "angle_from_the_leaving_atom": 130}, {"atoms": "In2–O3", "group": "OH", "length_ang": 2.107, "bond_order": 0.48, "charge": -0.95, "hydrogen_bonds_accepted": 1, "angle_from_the_leaving_atom": 113}, {"atoms": "In2–O4", "group": "OH₂", "length_ang": 2.362, "bond_order": 0.23, "charge": -0.76, "hydrogen_bonds_accepted": 0, "angle_from_the_leaving_atom": 93}, {"atoms": "In2–F6", "group": "F", "length_ang": 2.166, "bond_order": 0.33, "charge": -0.7, "hydrogen_bonds_accepted": 1, "angle_from_the_leaving_atom": 91}], "other_changing_bonds": [{"atoms": "P5–H22", "length_ang": 1.654, "bond_order": 0.58}, {"atoms": "O9–H22", "length_ang": 1.3, "bond_order": 0.34}]}, "intermediate 2", "saddle 3", "the products' complex"], "barrier_at_25_C_kJ_per_mol": {"ωB97M-V": 95.9, "PBE0-D3(BJ)": 82.8, "r²SCAN-D4": 78.4, "LC-ωPBE-D3(BJ)": 78.5, "ωB97M-V in C-PCM": 101.0}}, "net_reaction": {"about": "That bond's reaction with the neutral reagent, between separate molecules in the continuum with no explicit water, each at 1 mol/L but for water, which is pure. Against eight measured equilibria, ωB97M-V's net reactions are 28 kJ/mol (109%) too favourable for the four in which HF replaces a borate's OH, and 6 (47%) off on average for the rest. Against the NBS tables (Wagman et al., J. Phys. Chem. Ref. Data 11, Suppl. 2, 1982), ωB97M-V in SMD hydrates a lone HF 14 kJ/mol (43%) too weakly, and a water 4 kJ/mol (16%) too strongly, which by itself makes the side with HF too high.", "smiles": "F + [OH][In]([OH])(<-[OH2])[PH2] >> P + [OH][In]([OH])(<-[OH2])[F]", "free_energy_at_25_C_kJ_per_mol": {"ωB97M-V": -19.4, "PBE0-D3(BJ)": -7.4, "r²SCAN-D4": -18.3, "LC-ωPBE-D3(BJ)": -23.5, "CCSD(T)": -17.1, "ωB97M-V in C-PCM": -15.3}, "energy_without_thermal_terms_by_ωB97M-V_kJ_per_mol": -11.1}, "other_saddles_or_held_points": {"about": "These are the structures' own B3LYP-D4 energies, with no thermal terms, above the reactants' complex. None is on the paths above.", "list": [{"between": ["the reactants' complex", "an intermediate with the bond whole, and a new group other than water on the metal"], "is_a_saddle": true, "energy_kJ_per_mol": 73.8, "changing_bonds_ang": ["In–F 2.93"]}, {"between": ["intermediate 2", "an intermediate with the bond whole, and a new group other than water on the metal"], "is_a_saddle": true, "energy_kJ_per_mol": 101.6, "changing_bonds_ang": ["P–H 1.68", "O–H 1.56", "O–H 1.26", "O–H 1.02"]}]}, "starts_in_the_search": 9200, "series": ["In(OH)₂(H₂O) bound to an element of group V, in which what changes is the group that leaves", "M(OH)₂(H₂O)–PH₂, in which what changes is the element M", "In(OH)₂(H₂O)–PH₂ with each etchant"], "structures_ang": {"the separate cluster": ["O -0.096 2.036 -0.997", "In -0.152 0.070 -0.342", "O -2.199 -0.235 -0.430", "O -0.206 0.541 1.936", "P 1.709 -1.598 -0.503", "H 0.818 2.290 -1.194", "H -2.398 -1.174 -0.298", "H -0.864 1.218 2.169", "H 0.638 0.872 2.288", "H 0.824 -2.685 -0.745", "H 1.926 -1.335 -1.884"], "the reactants' complex": ["O -0.809 0.973 1.242", "In 1.104 0.658 0.179", "O 0.554 -1.093 -0.830", "O 1.608 -0.666 2.061", "P 3.065 2.197 0.358", "F -0.735 -0.871 2.993", "O -1.355 -2.277 0.776", "O -1.218 -0.201 -2.568", "O -0.063 1.943 -1.441", "O -2.802 -0.112 -0.245", "H -0.859 0.310 2.006", "H 1.333 -1.622 -1.060", "H 2.193 -0.202 2.681", "H 0.738 -0.818 2.553", "H 3.990 1.124 0.484", "H 3.216 2.299 -1.053", "H -1.167 -1.854 1.648", "H -2.454 -0.102 -1.161", "H -0.625 -1.947 0.196", "H -0.512 -0.692 -2.055", "H -1.184 -0.518 -3.483", "H -0.536 1.301 -2.032", "H 0.559 2.421 -2.013", "H -1.574 0.719 0.654", "H -2.467 -0.969 0.113"], "saddle 1": ["O -1.533 -2.275 -1.684", "In -0.549 -0.020 1.369", "O -1.255 0.186 3.296", "O 1.125 1.521 1.926", "P -1.161 1.315 -0.701", "F 1.146 1.112 -2.365", "O 0.978 -1.415 1.063", "O -2.073 -1.703 0.857", "O 1.082 -1.573 -1.617", "O 2.696 1.676 -0.235", "H -0.577 -1.997 -1.743", "H -2.101 -0.278 3.378", "H 1.720 1.652 1.133", "H 0.775 2.399 2.147", "H -2.378 0.848 -1.230", "H -1.504 2.622 -0.307", "H 0.073 1.276 -1.748", "H 1.119 -1.503 -0.620", "H 1.807 -1.078 1.435", "H -1.922 -1.972 -0.098", "H -1.932 -2.505 1.386", "H -2.012 -1.667 -2.267", "H 1.171 -0.652 -1.938", "H 2.171 1.506 -1.054", "H 3.134 2.527 -0.383"], "intermediate 1": ["O -0.491 -1.198 0.537", "In 0.436 0.809 -0.007", "O 1.111 2.528 -0.992", "O -0.867 0.481 -1.856", "P -1.764 1.949 1.131", "F 0.863 -2.776 -0.977", "O 1.531 0.771 1.808", "O 2.009 -0.519 -0.992", "O 0.355 -1.188 3.117", "O -0.627 -1.932 -2.914", "H -0.024 -1.920 0.022", "H 1.682 3.029 -0.392", "H -0.798 -0.428 -2.284", "H -0.648 1.123 -2.551", "H -1.515 2.999 2.037", "H -2.605 1.128 1.909", "H 2.209 -0.240 -1.900", "H 1.502 1.648 2.221", "H -1.466 -2.417 -2.925", "H 0.832 -0.379 2.753", "H 1.654 -1.465 -1.054", "H -0.307 -0.843 3.734", "H -2.707 2.559 0.280", "H -0.075 -2.365 -2.202", "H -0.289 -1.353 1.496"], "saddle 2": ["O -1.561 0.043 -2.803", "In -0.639 -0.078 -0.976", "O -1.483 0.773 0.710", "O -1.764 -2.024 -0.456", "P 1.562 -1.492 -0.884", "F 0.606 -0.268 2.106", "O 0.686 1.817 -1.212", "O -0.649 -2.498 1.891", "O 2.111 1.524 1.038", "O -1.212 3.353 0.068", "H -2.013 3.633 -0.401", "H -0.842 0.520 1.411", "H -1.404 -2.303 0.443", "H -1.585 -2.760 -1.063", "H 2.757 -0.777 -0.706", "H 1.602 -2.458 0.132", "H 1.569 0.801 1.478", "H 0.075 2.552 -0.954", "H 3.004 1.161 0.949", "H -1.276 -2.547 2.628", "H -0.146 -1.636 2.020", "H -1.128 0.729 -3.334", "H 1.818 -2.247 -2.042", "H 1.318 1.758 -0.438", "H -1.406 2.426 0.395"], "intermediate 2": ["O -0.219 1.890 0.751", "In -0.067 -0.366 0.296", "O 2.012 -0.348 0.628", "O 0.158 -2.613 -0.200", "P 0.326 0.326 -2.358", "F -0.445 -0.866 2.323", "O -2.103 -0.456 -0.245", "O -0.448 1.518 3.443", "O 2.799 -2.529 -0.616", "O -2.698 2.125 -0.330", "H -1.098 2.177 0.388", "H 2.381 0.497 0.330", "H -0.394 -2.883 -0.951", "H 1.106 -2.763 -0.476", "H 0.349 -0.727 -3.295", "H 1.525 0.983 -2.701", "H 3.059 -2.333 -1.528", "H -2.612 -0.908 0.445", "H 2.643 -1.634 -0.182", "H 0.362 1.655 3.957", "H -0.430 0.564 3.171", "H -0.287 1.969 1.737", "H -0.611 1.182 -2.973", "H -2.590 1.126 -0.362", "H -2.715 2.413 -1.255"], "saddle 3": ["O -0.295 1.735 0.850", "In 0.093 -0.475 0.463", "O 2.070 -0.167 -0.045", "O 0.394 -2.734 0.096", "P 0.114 0.974 -2.934", "F 0.068 -0.853 2.503", "O -1.804 -0.621 -0.334", "O -0.373 1.557 3.565", "O 3.054 -2.637 -0.153", "O -2.644 1.891 -0.506", "H -1.156 1.975 0.416", "H 2.093 0.318 -0.886", "H 1.376 -2.910 0.072", "H 0.024 -3.300 0.792", "H -0.921 0.240 -3.569", "H 0.786 1.316 -4.137", "H 2.837 -1.661 -0.127", "H -1.830 -1.291 -1.034", "H 3.579 -2.807 0.644", "H -0.242 0.602 3.354", "H -1.250 1.610 3.976", "H -0.411 1.875 1.825", "H -0.622 2.184 -2.849", "H -2.441 0.917 -0.593", "H -2.499 2.263 -1.389"], "the products' complex": ["O -1.664 -0.495 -1.409", "In -0.267 0.551 0.094", "O 1.046 1.421 1.788", "O -0.680 -1.247 1.510", "P 0.173 -0.988 -4.153", "F 0.150 2.163 -1.165", "O 1.330 -0.650 -0.545", "O -1.976 1.389 0.979", "O -2.004 0.215 3.332", "O 3.013 -0.363 1.467", "H -1.211 -0.663 -2.269", "H 1.858 0.844 1.845", "H -1.144 -0.890 2.316", "H 0.138 -1.662 1.827", "H -0.132 -0.613 -5.486", "H 0.678 -2.273 -4.472", "H -2.099 0.776 2.501", "H 1.669 -0.313 -1.388", "H -2.902 -0.067 3.563", "H 0.605 1.357 2.652", "H -1.919 2.355 0.939", "H -2.448 0.038 -1.625", "H 1.434 -0.343 -4.101", "H 3.866 -0.008 1.176", "H 2.487 -0.536 0.626"], "saddle 4": ["O -1.231 -1.217 0.155", "In 0.518 0.029 -0.694", "O 1.400 -1.743 -1.400", "O 1.485 -0.471 1.353", "P 1.342 2.376 -1.028", "F -1.366 1.255 0.693", "O -0.170 0.919 2.974", "O 1.287 -3.160 0.859", "O -2.608 1.981 -1.464", "O -0.998 0.105 -2.490", "H -2.335 2.875 -1.718", "H 0.914 -2.070 -2.173", "H 0.948 -0.042 2.071", "H 1.425 -1.451 1.462", "H 1.623 2.554 0.355", "H 2.670 1.971 -1.343", "H 0.233 1.743 3.286", "H -0.927 -1.820 0.854", "H -0.676 1.163 2.151", "H 1.355 -2.770 -0.061", "H 2.084 -3.697 0.975", "H -2.171 1.810 -0.584", "H -1.665 0.808 -2.244", "H -1.631 -0.434 0.609", "H -1.506 -0.715 -2.597"], "intermediate 3": ["O -1.564 0.101 -0.459", "In -0.608 0.226 1.391", "O -0.419 -2.130 1.440", "O -0.275 2.498 0.968", "P -1.335 0.470 3.776", "F 1.442 0.130 0.958", "O 0.385 -3.081 -0.937", "O 0.123 0.545 -2.476", "O 0.696 2.980 -1.466", "O 2.127 -1.015 -1.271", "H -1.963 -0.777 -0.551", "H -1.256 -2.552 1.692", "H -1.099 3.006 1.044", "H 0.091 2.706 0.058", "H -2.294 -0.577 3.680", "H -2.274 1.495 3.474", "H 1.970 -0.568 -0.396", "H -0.299 -2.982 -1.618", "H -0.174 -2.519 0.552", "H -0.534 0.342 -1.748", "H 0.904 0.004 -2.237", "H 1.658 3.094 -1.440", "H 0.547 2.100 -1.912", "H 1.062 -2.392 -1.152", "H 3.086 -1.102 -1.371"], "saddle 5": ["O 2.693 1.377 -2.179", "In 1.246 0.468 -1.012", "O -0.757 0.907 -1.497", "O 1.119 2.544 0.107", "P 1.479 -0.829 1.161", "F 1.158 -1.372 -2.152", "O -2.135 0.359 0.638", "O -0.676 -3.016 -1.279", "O -1.171 -2.072 1.164", "O -0.637 2.129 2.093", "H 3.089 0.717 -2.768", "H -1.035 0.324 -2.220", "H 0.490 2.458 0.879", "H 1.975 2.789 0.492", "H 1.861 0.022 2.214", "H 2.590 -1.689 1.068", "H -1.072 -2.479 0.250", "H -3.076 0.543 0.496", "H -1.661 0.570 -0.239", "H -1.425 -2.959 -1.892", "H 0.012 -2.393 -1.644", "H 0.030 -1.606 1.338", "H -1.666 -1.216 1.005", "H -1.162 2.908 2.332", "H -1.271 1.515 1.644"]}, "run_times": ["search by a learned potential (OrbMol-v2) plus a model of solvation (25 atoms): 786 s on 32 vCPUs (AMD EPYC).", "convergence of saddles, with the descents to their ends, by B3LYP-D4 in C-PCM water, in PySCF, 11 runs (25 atoms): 355 to 774 s each on 8 vCPUs (AMD EPYC, Intel Xeon).", "relaxation of the lowest candidates by B3LYP-D4 in C-PCM water, in PySCF, 7 runs (25 atoms): 48 to 625 s each on 8 vCPUs (AMD EPYC, Intel Xeon).", "search by a learned potential (OrbMol-v2) plus a model of solvation, 5 runs (11 to 25 atoms): 74 to 1,808 s each on 16 vCPUs (AMD EPYC, Intel Xeon).", "vibrations by B3LYP-D4 in C-PCM water, in PySCF, 14 runs (25 atoms): 637 to 948 s each on 16 vCPUs (AMD EPYC, Intel Xeon).", "def2-TZVPD single points in PySCF, in four functionals in SMD water, and in ωB97M-V also in C-PCM and a vacuum, 23 runs (2 to 25 atoms): 11 to 1,055 s each on 4 vCPUs (AMD EPYC, Intel Xeon).", "relaxation of the lowest candidates by B3LYP-D4 in C-PCM water, in PySCF, 7 runs (2 to 14 atoms): 12 to 144 s each on 4 vCPUs (AMD EPYC, Intel Xeon).", "vibrations by B3LYP-D4 in C-PCM water, in PySCF, 6 runs (2 to 14 atoms): 7 to 233 s each on 4 vCPUs (AMD EPYC).", "search by a learned potential (OrbMol-v2) plus a model of solvation, 3 runs (2 to 9 atoms): 11 to 129 s each on 4 vCPUs (AMD EPYC)."]}